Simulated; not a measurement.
{"formula": "La2O2Se", "space_group": "P-3m1", "property": "lattice thermal conductivity", "of": {"temperature_K": 600}, "method": {"name": "the phonons' Boltzmann equation with three-phonon, four-phonon and isotope scattering, and wave-like tunnelling between branches, on forces from r²SCAN", "program": "The DFT code, phono3py 4.13 and FourPhonon 1.3, with our own scripts for the force constants", "known_error": "In our test of r²SCAN near 300 K on 7 crystals with such strongly damped phonons, it was typically a factor of 1.4 from the measured value, and mostly too low."}, "notes": ["The conductivity is a mean over directions, for the perfect lattice as it is at 0 K, whether or not that survives to this temperature.", "The force constants were fitted to the forces in 114 randomly displaced supercells, with Born charges found by perturbation theory with r²SCAN.", "The strongest bonds set the cubic forces' share, which says little of a loosely held atom.", "The carriers' medians are weighted by the heat that each mode carries, and that of the free path needn't be the product of the other two. These medians follow whichever modes still carry the heat, so more scattering can raise them.", "Branches are counted from the lowest at each wavevector.", "The phonons' mesh has 2,601 wavevectors, and a listed mode's share of the heat is that of all its equivalent wavevectors together. The modes nearest Γ also stand for the longer waves that the mesh misses, so their shares, and those of the lowest frequencies, depend on the mesh.", "Tunnelling between branches is in the conductivity, and is left out of the shares of the heat and of the medians.", "The grains' walls are taken to scatter every phonon. The values by axis within one grain have the bulk crystal's tunnelling.", "Wavevectors q are in the reciprocal axes of the conventional cell.", "The remaining notes are on the crystal's structure and ground state.", "The gap in r²SCAN is typically 20 to 30% too narrow, by our tests."], "caution": "Some of these results are doubtful; see the notes after them.", "structure": {"cell": {"a": 4.093, "c": 7.172}, "sites": [["La", "2d", "1/3", "2/3", 0.2885], ["O", "2d", "1/3", "2/3", 0.6236], ["Se", "1a", 0, 0, 0]], "relaxed_in": "r²SCAN", "starting_structure": "a measured one from the Crystallography Open Database"}, "values": {"conductivity_W_per_m_K": 4.7, "conductivity_by_axis_W_per_m_K": {"a": 5.0, "b": 5.0, "c": 4.1}, "isotopically_pure_conductivity_W_per_m_K": 4.7, "conductivity_in_100_nm_grains_W_per_m_K": 3.5, "conductivity_by_axis_within_one_100_nm_grain_W_per_m_K": {"a": 3.8, "b": 3.8, "c": 2.9}, "frequency_below_which_heat_is_carried_in_100_nm_grains_cm-1": {"50%": 78, "90%": 130}, "percent_of_heat_by_the_lowest_three_branches_in_100_nm_grains": 80, "lattice_thermal_diffusivity_mm2_per_s": 2.4, "isochoric_heat_capacity_MJ_per_m3_K": 1.93, "heat_carriers": {"median_free_path_nm": 19, "median_speed_km_per_s": 2.5, "median_lifetime_ps": 7.8, "percent_of_heat_capacity_that_carries_half_the_heat": 2.2}, "frequency_below_which_heat_is_carried_cm-1": {"50%": 69, "90%": 120}, "percent_of_heat_by_frequency_cm-1": {"0 to 20": 3, "20 to 40": 25, "40 to 60": 17, "60 to 80": 18, "80 to 100": 19, "100 to 120": 9, "120 to 140": 4, "140 to 160": 1, "over 160": 4}, "percent_of_heat_by_branch": {"1": 34, "2": 25, "3": 26, "4": 5, "5": 3, "6": 1, "7 to 15": 6}, "modes_that_carry_the_most_heat": [{"branch": 3, "at": "q = (1/17, 0, 0)", "equivalent_wavevectors": 6, "frequency_cm-1": 28, "speed_km_per_s": 5.0, "lifetime_ps": 44, "percent_of_heat": 4.0}, {"branch": 1, "at": "q = (0, 1/17, 1/9)", "equivalent_wavevectors": 6, "frequency_cm-1": 21, "speed_km_per_s": 2.7, "lifetime_ps": 89, "percent_of_heat": 2.1}, {"branch": 2, "at": "q = (0, 1/17, 1/9)", "equivalent_wavevectors": 6, "frequency_cm-1": 21, "speed_km_per_s": 2.8, "lifetime_ps": 78, "percent_of_heat": 1.9}, {"branch": 3, "at": "q = (1/17, 0, 1/9)", "equivalent_wavevectors": 6, "frequency_cm-1": 39, "speed_km_per_s": 5.0, "lifetime_ps": 24, "percent_of_heat": 1.9}, {"branch": 1, "at": "q = (1/17, 0, 1/9)", "equivalent_wavevectors": 6, "frequency_cm-1": 22, "speed_km_per_s": 2.8, "lifetime_ps": 69, "percent_of_heat": 1.8}, {"branch": 1, "at": "q = (1/17, 1/17, 0)", "equivalent_wavevectors": 6, "frequency_cm-1": 25, "speed_km_per_s": 2.6, "lifetime_ps": 86, "percent_of_heat": 1.6}, {"branch": 3, "at": "q = (0, 0, 1/9)", "equivalent_wavevectors": 2, "frequency_cm-1": 26, "speed_km_per_s": 5.1, "lifetime_ps": 49, "percent_of_heat": 1.6}, {"branch": 1, "at": "q = (1/17, 0, 0)", "equivalent_wavevectors": 6, "frequency_cm-1": 15, "speed_km_per_s": 2.6, "lifetime_ps": 59, "percent_of_heat": 1.5}], "heat_capacity_weighted_anharmonic_linewidth_percent_of_frequency": 4.0, "cubic_forces_at_classical_thermal_displacements_percent_of_harmonic": 20, "four_phonon_percent_of_heat_carrying_phonons_scattering": 10, "tunnelling_percent_of_conductivity": 4}, "ground_state": {"method": "r²SCAN", "program": "dft", "energy_above_hull_meV_per_atom": 0, "magnetic_order": "none"}, "notes_on_the_results": {"notes": ["The conductivity would be 12% higher without four-phonon scattering, and unchanged in the relaxation-time approximation.", "Our own correction for the longest sound waves, which phono3py's mesh samples poorly, gives 7% of the conductivity.", "Tunnelling isn't calculated again for the mean values without four-phonon scattering, with one isotope of each element and in grains, but is held at 0.20 W/(m K).", "By the fitted force constants, the lowest optical mode at Γ is 102 cm⁻¹, moving the atoms mostly perpendicular to c, with 99% of its kinetic energy on La; and the lowest mode of the waves that double the cell, at A, is 61 cm⁻¹, moving the atoms mostly perpendicular to c, with 92% of its kinetic energy on La.", "At 600 K its phonons are strongly damped. Heat then also shifts their frequencies, which is left out, and can change the value by a third or more.", "A separate calculation of its harmonic spectrum, by frozen waves, found no imaginary mode at its own wavevectors."]}, "run_times": {"this_property": ["Drawing of randomly displaced supercells: 1 s on 4 vCPUs (Intel Xeon).", "r²SCAN single point, 116 runs: from 9 s (20 atoms, 6 k-points) to 36 s (30 atoms, 12 k-points) on 4 vCPUs (AMD EPYC), summing to 34 min.", "r²SCAN single point, 2 runs (30 atoms, 18 k-points): 12 s each on 16 vCPUs (AMD EPYC).", "r²SCAN DFPT permittivity and Born charges with their ground state (5 atoms, 196 k-points, further k-points of its own for the field's response): 9 s on 4 vCPUs (Intel Xeon 6975P-C).", "phono3py and FourPhonon, phonon Boltzmann transport with three-phonon scattering and randomly sampled four-phonon processes, after a fit of force constants to given forces (5 atoms, 2,601 three-phonon q-points): 2.7 min on 16 vCPUs (AMD EPYC).", "Together these used 3.1 vCPU-hours."]}}